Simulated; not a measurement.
{"formula": "Pd5Zn", "space_group": "Cmmm", "property": "a calculation that gave no result", "of": {"calculation": "the spins' linear response", "settings": {"transition": "Curie", "functional": "r2SCAN"}}, "method": {"name": "the spins' linear response, for the crystal as relaxed in r²SCAN", "program": "dft"}, "caution": "The crystal's structure or ground state is in some doubt; see the notes after the results.", "structure": {"cell": {"a": 3.833, "b": 11.672, "c": 3.923}, "sites": [["Pd", "2a", 0, 0, 0], ["Pd", "4i", 0, 0.3353, 0], ["Pd", "4j", 0, 0.1634, 0.5], ["Zn", "2c", 0.5, 0, 0.5]], "relaxed_in": "r²SCAN", "starting_structure": "a calculated one from the Open Quantum Materials Database"}, "ground_state": {"method": "r²SCAN", "program": "dft", "energy_above_hull_meV_per_atom": 4, "magnetic_order": "ferromagnetic", "kind_of_order_is_decided_in_this_method": false}, "notes_on_the_results": {"notes": ["The calculation in r²SCAN gave no ordering temperature. In this calculation the moments die, so there is nothing to couple.", "The remaining notes are on the crystal's structure and ground state.", "Learned potentials relaxed some other structures of this formula and put them higher, and DFT didn't calculate them, so one may still be lower.", "The magnetic order is undecided, since the lowest states are too close to rank with confidence. DFT often gives a metal weak moments that the real one lacks, so this one's may not be real."]}, "run_times": {"this_calculation": ["r²SCAN single point (6 atoms, 200 k-points, spin-polarised, light settings): 13 s on 4 vCPUs (AMD EPYC)."]}}